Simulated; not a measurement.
{"formula": "V5W2Mo4", "space_group": "C2/m", "property": "relaxed structure and formation energy", "method": {"name": "r²SCAN", "program": "dft", "known_error": "On alloys and other crystals with few anions or none in our tests, it missed measured formation enthalpies by 0.05 eV per atom and volumes by 1.5% on average. Its competing phases and elements may have used any of our builds. Put on one zero, their energies agreed within 0.13 meV per atom in nine of ten, but about one magnetic run in fifty ended in another state."}, "notes": ["A learned potential took the relaxation's first steps, and DFT finished it. No distortion of lower symmetry was looked for, except any that an order of spins or orbitals brings, so the crystal may be unstable against one.", "The values with spin–orbit coupling rest on a further run, with no atom moved. All the others leave it out.", "The hull is built from a list of measured and predicted phases of these elements, in the same method. Most of those were relaxed by a learned potential and then loosely by DFT, which in a few left the potential's cell as it was.", "In our tests the cohesive energies of 22 transition metals missed by 0.4 eV per atom on average, and a compound carries its elements' errors in proportion.", "The states at the Fermi level are averaged over about 0.1 eV.", "A label such as V1 counts that element's sites, in the structure's order.", "The formation energy is relative to bcc V, bcc W and bcc Mo.", "Our list of phases has no other structure of this formula, so none was compared."], "values": {"formation_energy_eV_per_atom": -0.094, "energy_above_hull_meV_per_atom": 27, "cohesive_energy_eV_per_atom": 5.71, "band_gap_eV": 0.0, "states_at_fermi_level_per_eV_per_atom": 0.7, "unenhanced_sommerfeld_coefficient_mJ_per_K2_per_mol_of_atoms": 1.66, "density_g_per_cm3": 10.43, "volume_Å3_per_atom": 14.56, "magnetic_order": "none", "formation_energy_with_spin_orbit_eV_per_atom": -0.089, "band_gap_with_spin_orbit_eV": 0.0, "states_at_fermi_level_with_spin_orbit_per_eV_per_atom": 0.71, "dimensions_of_bonding": 3, "is_polar": false, "nearest_neighbours_Å": {"V–Mo": 2.61, "V–W": 2.64}, "neighbours": {"V1": "6 Mo (4 at 2.64 and 2 at 3.05 Å) and 8 V (4 at 2.66, 2 at 3.05 and 2 at 3.08 Å)", "V2": "4 Mo (2 at 2.61, 1 at 3.09 and 1 at 3.11 Å), 3 W (2 at 2.64 and 1 at 3.04 Å) and 7 V (4 at 2.66 to 2.70 and 3 at 3.05 to 3.08 Å)", "V3": "6 Mo (4 at 2.64 to 2.65 and 2 at 3.02 to 3.07 Å), 7 V (4 at 2.66, 1 at 3.05 and 2 at 3.08 Å) and 1 W at 3.04 Å", "W": "4 V (2 at 2.64 and 2 at 3.04 Å), 6 Mo (4 at 2.69 to 2.71 and 2 at 3.14 to 3.16 Å) and 4 W (2 at 2.74 and 2 at 3.08 Å)", "Mo1": "6 V (4 at 2.64 to 2.65 and 2 at 3.05 to 3.09 Å), 5 Mo (2 at 2.69, 1 at 3.02 and 2 at 3.08 Å) and 3 W (2 at 2.69 and 1 at 3.14 Å)", "Mo2": "7 V (4 at 2.61 to 2.64 and 3 at 3.02 to 3.11 Å), 4 Mo (2 at 2.69 and 2 at 3.08 Å) and 3 W (2 at 2.71 and 1 at 3.16 Å)"}, "lowest_mixture_of_other_formulas": [{"formula": "VMo", "space_group": "Pm-3m", "share_of_atoms": 0.727, "formation_energy_eV_per_atom": -0.13, "structure_is_from": "OQMD"}, {"formula": "VW2", "space_group": "I4/mmm", "share_of_atoms": 0.273, "formation_energy_eV_per_atom": -0.096, "structure_is_from": "OQMD"}], "energy_above_that_mixture_meV_per_atom": 27}, "structure": {"cell": {"a": 15.712, "b": 3.081, "c": 6.852, "beta": 105.03}, "sites": [["V", "2a", 0, 0, 0], ["V", "4i", 0.1801, 0, 0.9101], ["V", "4i", 0.4549, 0, 0.274], ["W", "4i", 0.274, 0, 0.3581], ["Mo", "4i", 0.0888, 0, 0.4527], ["Mo", "4i", 0.3656, 0, 0.8262]], "relaxed_in": "r²SCAN", "before_relaxation": {"source": "a calculated one from the Alexandria database", "space_group": "C2/m", "cell": {"a": 15.803, "b": 3.096, "c": 6.902, "beta": 105.18}, "sites": [["V", "2a", 0, 0, 0], ["V", "4i", 0.1802, 0, 0.9099], ["V", "4i", 0.4546, 0, 0.2731], ["W", "4i", 0.274, 0, 0.3582], ["Mo", "4i", 0.0885, 0, 0.4525], ["Mo", "4i", 0.3657, 0, 0.8264]]}}, "notes_on_the_results": {"notes": ["No lower state came from starting with parallel or opposed spins."]}, "run_times": {"relaxation_and_ground_state": ["The learned potential PET-OMat, first guess at the structure, which DFT may not use (11 atoms): 10 s on 4 vCPUs (AMD EPYC).", "r²SCAN single point, 3 runs (11 atoms): from 14 s (225 k-points, light settings) to 24 s (64 k-points, spin-polarised) on 4 vCPUs, summing to 52 s.", "r²SCAN single point, 18 runs: from 10 s (11 atoms, 225 k-points, spin-polarised, light settings) to 35 s (22 atoms, 120 k-points, spin-polarised, light settings) on 16 vCPUs (AMD EPYC), summing to 4.2 min.", "r²SCAN relaxation, 2 runs (11 atoms): 16 s (240 k-points, 6 steps) and 27 s (648 k-points, 5 steps) on 16 vCPUs (AMD EPYC).", "r²SCAN single point with band energies (11 atoms, 360 k-points, bands at 424 k-points): 16 s on 16 vCPUs (AMD EPYC).", "r²SCAN single point with density of states (11 atoms, 144 k-points, 1,152-point k-mesh for the density of states): 14 s on 16 vCPUs (AMD EPYC).", "r²SCAN+SOC single point with density of states (11 atoms, 144 k-points, 1,152-point k-mesh for the density of states): 46 s on 16 vCPUs (AMD EPYC).", "Together these used 1.7 vCPU-hours."]}}